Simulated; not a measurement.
{"formula": "Rb2ZrSi2O7", "space_group": "P2_1/m", "property": "refractive index and optical absorption", "method": {"name": "r²SCAN by independent particles, moved to HSE06's gap, without excitons, local fields, phonons or spin–orbit coupling", "program": "dft", "known_error": "In our tests on 54 crystals with direct gaps over 1.2 eV, it missed the refractive index measured below the gap by 3% on average, while Abbe numbers were about a quarter too high, and absorption near the edge was often only half the measured."}, "notes": ["The onsets share the error of HSE06's gap. In our tests on 19 crystals other than halides to which it gave over 6 eV, HSE06 missed the measured gap, mostly an edge of absorption, by 0.65 eV on average, and was usually too narrow.", "The remaining notes are on the crystal's structure and ground state.", "The gap in r²SCAN is typically 20 to 30% too narrow, by our tests."], "structure": {"cell": {"a": 7.225, "b": 5.653, "c": 9.051, "beta": 107.55}, "sites": [["Rb", "2e", 0.1861, 0.25, 0.0431], ["Rb", "2e", 0.3035, 0.25, 0.4697], ["Zr", "2e", 0.7712, 0.25, 0.2384], ["Si", "2e", 0.5684, 0.25, 0.8251], ["Si", "2e", 0.904, 0.25, 0.6666], ["O", "2e", 0.6886, 0.25, 0.6956], ["O", "2e", 0.7236, 0.25, 0.9961], ["O", "2e", 0.8497, 0.25, 0.4794], ["O", "4f", 0.0151, 0.0123, 0.7457], ["O", "4f", 0.4376, 0.0122, 0.7871]], "relaxed_in": "r²SCAN", "starting_structure": "a guess, made by putting other elements into another crystal's structure, and relaxing or resizing it with learned potentials"}, "values": {"refractive_index_at_long_wavelengths": 1.69, "electronic_permittivity": 2.87, "refractive_index_at_589_nm": 1.71, "refractive_index_at_589_nm_by_polarisation": {"at 29° from a": 1.69, "along b": 1.72, "at 47° from c": 1.73}, "birefringence_at_long_wavelengths": 0.041, "birefringence_at_589_nm": 0.044, "abbe_number": 54, "onset_of_direct_absorption_at_1_per_μm_eV": 6.61, "onset_above_band_gap_eV": 0.33, "onset_of_direct_absorption_at_10_per_μm_eV": 6.91, "direct_absorption_at_589_nm_per_μm": 0, "efficiency_of_an_ideal_solar_cell_0.5_μm_thick_by_direct_absorption_percent": 0.0}, "ground_state": {"method": "r²SCAN", "program": "dft", "energy_above_hull_meV_per_atom": 0, "magnetic_order": "none"}, "notes_on_the_results": {"notes": ["Every transition is moved up by 1.13 eV, which makes the least direct gap 6.28 eV, as in HSE06. That is also its band gap.", "The transition across r²SCAN's least direct gap, at Γ, is forbidden or nearly so: its Kane energy 2|p|²/m is under 0.01 eV. The first transition at that point whose mean Kane energy is 1 eV or more lies 0.53 eV higher.", "Direct absorption that is under 1 per μm, but can still matter in a thick piece, begins at the least direct gap of 6.28 eV.", "Some polarisation reaches 1 per μm at 6.54 eV, and at 6.78 eV all of them do, a spread of 0.23 eV. The first polarisation lies along b and the last at 5° from c, 90° apart.", "Up to 13 eV, the mean ε₂, smoothed by 0.1 eV, has peaks of 3.6 at 7.4 eV, 2.9 at 10.5 eV and 2.8 at 12.0 eV."]}, "run_times": {"this_property": ["HSE06 single point with band energies (24 atoms, 18 k-points, bands at 6 k-points): 21 s on 16 vCPUs (Intel Xeon).", "r²SCAN single point with independent-particle optics (24 atoms, 48 k-points, 165 bands, k·p interpolation between the k-points): 3.0 min on 4 vCPUs (Intel Xeon).", "r²SCAN single point with independent-particle optics (24 atoms, 48 k-points, 1 k-point for the optics, 57 empty bands): 39 s on 4 vCPUs (Intel Xeon).", "Together these used 20 vCPU-minutes."]}}